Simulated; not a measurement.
{"formula": "Zn3CoAl8O16", "space_group": "P-4m2", "property": "band gap and magnetic moments under pressure", "method": {"name": "r²SCAN+U (U = 2.3 eV on Co), from cells of slightly less and more volume with the shape and atoms relaxed, at 0 K", "program": "dft", "known_error": "In our tests of r²SCAN on nine mostly stiff crystals without moments, the gap's dE/d ln V was on average 1.0 eV from the measured one and its dE/dP 7 meV per GPa, though a soft crystal's error per GPa can be many times that, and those tests say nothing of a magnet's slopes."}, "notes": ["The remaining notes are on the crystal's structure and ground state.", "In our tests on oxides, the gap in r²SCAN with a U missed measured ones by 0.5 eV on average, and was about as often too wide as too narrow.", "r²SCAN+U can choose the wrong magnetic order, or give one to a crystal that really has none."], "structure": {"cell": {"a": 5.718, "c": 8.086}, "sites": [["Zn", "1a", 0, 0, 0], ["Zn", "2g", 0, 0.5, 0.2498], ["Co", "1c", 0.5, 0.5, 0.5], ["Al", "4j", 0.25, 0, 0.3746], ["Al", "4k", 0.2497, 0.5, 0.8753], ["O", "4j", 0.2218, 0, 0.6108], ["O", "4j", 0.2781, 0, 0.1386], ["O", "4k", 0.2206, 0.5, 0.6402], ["O", "4k", 0.2784, 0.5, 0.1109]], "relaxed_in": "r²SCAN+U (U = 2.3 eV on Co)", "starting_structure": "a calculated one from the Alexandria database"}, "values": {"gap_slope_with_pressure_meV_per_GPa": 25.9, "gap_slope_with_log_volume_eV": -5.51, "least_direct_gap_slope_with_log_volume_eV": null, "log_moment_slope_with_log_volume": 0.02, "hydrostatic_bulk_modulus_GPa": 213}, "ground_state": {"method": "r²SCAN+U", "program": "dft", "energy_above_hull_meV_per_atom": 0, "band_gap_eV": 4.2, "magnetic_order": "antiferromagnetic"}, "notes_on_the_results": {"notes": ["With 2% less and more volume (steps of 0.02 in ln V), and the shape and atoms relaxed, in the same magnetic order, the pressure changes by +4.43 and −4.08 GPa, which is a bulk modulus of 213 GPa. Each 1% of volume changes a by 0.34% and c by 0.33%.", "The r²SCAN+U gap changes by +112 meV when squeezed and by −109 meV when stretched, so dE/d ln V is −5.51 eV and dE/dP is 25.9 meV per GPa.", "The least direct gap is given no slope, since the cell folds the bands of a smaller one.", "The integral of the spin density's size, which is 0.11 μB per atom, changes by −0.04% when squeezed and by +0.04% when stretched, so d ln m/d ln V is 0.02."]}, "run_times": {"this_property": ["r²SCAN+U relaxation in a fixed cell, 5 runs (56 atoms, 75 k-points, spin-polarised): from 45 s to 56 s (both of those: 2 steps) on 16 vCPUs (AMD EPYC), summing to 4.2 min.", "r²SCAN+U single point with band energies, 3 runs (56 atoms, 75 k-points, spin-polarised): from 39 s (bands at 16 k-points) to 65 s (bands at 21 k-points) on 16 vCPUs (AMD EPYC), summing to 2.7 min.", "Together these used 1.8 vCPU-hours."]}}